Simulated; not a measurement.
{"molecule": "PMe", "what": "The cross section and rate for the ionisation of methylphosphorus by electrons, with its polarisability, in the gas", "formula": "CH3P", "ligands": {"Me": "methyl"}, "about": "Each species is calculated as one molecule in vacuum, in its lowest form found. Molecules are chosen to fill series, and some have never been made.", "series": ["The ions of MMe, in the gas", "The ions of PX, in the gas", "The ions of PHₙMe, in the gas", "The ions of PMeₙ, in the gas"], "method": {"structure": "The lowest form found of the neutral, a triplet, from starts that the learned potential OrbMol-v2 proposed. It was relaxed in ωB97X-D3(BJ), in PySCF.", "cross_section": "The binary-encounter-Bethe (BEB) model of Kim and Rudd (Phys. Rev. A 50, 3954), a formula with no fitted constant, on the binding and kinetic energies of Hartree–Fock orbitals from PySCF 2.15.1. Those are in def2-TZVP. The level with the largest share (96%) of the orbital that ωB97X-D3(BJ)'s ion lacks is moved to ωB97M-V's vertical ionisation energy, as is any that lies above that, and the others keep Hartree–Fock's energies, which are often too deep. The rates depend strongly on those levels, so they're rougher than the peak. It's the total over all the ions that a collision gives, but leaves out excitation followed by autoionisation. Orbitals of like energies are listed together. Atoms beyond Ne have that basis uncontracted, and SBKJC core potentials, after Huo and Kim (Chem. Phys. Lett. 319, 576). Ionisation from those cores is left out.", "on_G₀W₀'s_levels": "The same sum, on ωB97X-D3(BJ)'s orbitals in that basis, with their binding energies from PySCF's G₀W₀ (density-fitted, by analytic continuation), and with no level moved. Each estimates a band of the photoelectron spectrum, without spin–orbit coupling, though beyond about 20 eV a real band often breaks up into satellites. Levels that DFT puts deeper than 40 eV only keep DFT's energies, and are marked so. A level's make-up is Löwdin's, in the free atoms' orbitals. Each spin has levels of its own, which only roughly stand for the ion's multiplets.", "dipole_and_polarisability": "ωB97M-V without its VV10 term, in PySCF, with all electrons in x2c-TZVPPall and diffuse functions. The polarisability is the electronic part alone, from the dipole in small static fields."}, "checks_against_measurements": ["On 13 measured peak cross sections of main-group molecules (etchants, CO2 and halides of Si, Ga, Ge and Sn), BEB on Hartree–Fock's levels is off by a mean of 1.54 Å² (20.6%), and it misses the limits that were set beforehand (20% in values, 50% in their differences, and 85% of those with the right sign). Its mean signed error is -9.8%, and its largest is 3.71 Å². Its differences between related molecules are 38% off, and 10 of the 11 that are clearly not zero have the right sign. On those 13, BEB on G₀W₀'s levels is off by 22.7%, and misses the limits too. On 7 more (alcohols, oxides of nitrogen and C2H2), which are too few to judge, the two are off by 12.5% and 20.6%, or 16.1% and 19.5% with a rough value for SiMe4.", "The rates, and the cross sections away from the peak, aren't checked.", "On 240 measured photoelectron bands up to 20 eV, of 50 small closed-shell molecules with no metal (matched in order), G₀W₀ is off by a mean of 0.24 eV (1.6%) and at most 1.0 eV, which passes the limit of 3% that was set beforehand. On 58 measured first bands of closed shells, many with heavy atoms, G₀W₀ is off by a mean of 0.15 eV (1.3%) and at most 0.5 eV, which passes the limit of 3% that was set beforehand. Radicals' aren't checked.", "On 16 measured polarisabilities (of hydrides, halides, three metallocenes and OsO4), ωB97M-V is off by a mean of 0.31 Å³ (3.6%), which passes the limit of 6% that was set beforehand, as do its trends. It had no case like this one, so this counts as unchecked."], "vertical_ionisation_energy_eV": {"ωB97M-V": 8.86, "PBE0-D3(BJ)": 9.1, "r²SCAN-D4": 9.17, "B2GP-PLYP-D3(BJ)": 9.0, "CCSD(T)": 9.07}, "Hartree–Fock_orbitals_[binding_eV,kinetic_eV,electrons]": [[9.7, 17.0, 2, "moved to the ionisation energy"], [11.1, 20.2, 1], [12.1, 23.6, 1], [15.4, 25.5, 2], [15.9, 24.4, 2], [17.4, 17.4, 1], [21.1, 17.5, 1], [26.3, 31.4, 1], [27.0, 27.5, 1], [305.6, 435.9, 2]], "BEB_cross_section_Å²": {"10 eV": 0.286, "12 eV": 0.842, "15 eV": 1.79, "20 eV": 3.38, "30 eV": 5.47, "50 eV": 6.86, "70 eV": 6.93, "100 eV": 6.48, "200 eV": 4.85, "500 eV": 2.72, "1000 eV": 1.62}, "its_peak": {"eV": 62, "Å²": 6.97}, "BEB_rate_coefficient_for_Maxwellian_electrons_m³_per_s": {"kT = 2 eV": {"value": 4e-16, "with_the_methods'_highest_and_lowest_ionisation_energies": [3.4e-16, 4e-16]}, "kT = 3 eV": {"value": 2.5e-15, "with_the_methods'_highest_and_lowest_ionisation_energies": [2.3e-15, 2.5e-15]}, "kT = 5 eV": {"value": 1.3e-14, "with_the_methods'_highest_and_lowest_ionisation_energies": [1.2e-14, 1.3e-14]}, "kT = 10 eV": {"value": 5.8e-14, "with_the_methods'_highest_and_lowest_ionisation_energies": [5.6e-14, 5.8e-14]}}, "on_G₀W₀'s_levels": {"G₀W₀_levels_[binding_eV,kinetic_eV,electrons,make-up]": [[9.2, 17.0, 2, "93% P 3p"], [11.0, 22.1, 1, "45% P 3p, 25% C 2p"], [11.8, 23.8, 1, "43% P 3p, 33% C 2p"], [14.7, 25.7, 2, "60% C 2p, 35% H 1s"], [15.1, 25.0, 2, "57% C 2p, 34% H 1s"], [16.8, 17.1, 1, "55% P 3s, 34% C 2p"], [18.4, 17.7, 1, "59% P 3s, 24% C 2p"], [23.5, 29.9, 2, "48% C 2s, 32% H 1s"], [279.7, 435.5, 2, "99% C 1s", "DFT's"]], "BEB_cross_section_Å²": {"10 eV": 0.188, "12 eV": 0.723, "15 eV": 1.66, "20 eV": 3.41, "30 eV": 5.66, "50 eV": 7.12, "70 eV": 7.19, "100 eV": 6.72, "200 eV": 5.03, "500 eV": 2.82, "1000 eV": 1.67}, "its_peak": {"eV": 62, "Å²": 7.24}, "BEB_rate_coefficient_for_Maxwellian_electrons_m³_per_s": {"kT = 2 eV": 3.4e-16, "kT = 3 eV": 2.3e-15, "kT = 5 eV": 1.3e-14, "kT = 10 eV": 5.9e-14}, "agreement": "Its first level, at 9.18 eV, is 3% above ωB97M-V's vertical ionisation energy without its spin–orbit shift. Its peak is 4% above that on Hartree–Fock's levels, and its rate at kT = 3 eV is 8% below theirs."}, "in_ωB97M-V": {"dipole_moment_D": 1.34, "mean_polarisability_Å³": 6.17}, "atoms_in_ωB97X-D3(BJ)_Å": "P 0.000 0.000 0.000; C -1.080 1.460 0.259; H -0.558 2.231 0.832; H -1.984 1.179 0.808; H -1.383 1.892 -0.700", "run_times": ["ωB97X-D3(BJ) relaxations of a neutral species, with its vibrations, and its single points in four functionals and with spin–orbit coupling, and its ions at that structure, its Hartree–Fock orbitals and its dipole in small fields, in PySCF (5 atoms): 67 s on 4 vCPUs (AMD EPYC).", "ωB97X-D3(BJ) single points of a neutral and its cation, with the neutral's Hartree–Fock orbitals and G0W0 levels, in PySCF (5 atoms): 13 s on 4 vCPUs (AMD EPYC)."]}